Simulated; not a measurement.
{"formula": "Ir8In", "space_group": "I4/mmm", "property": "orbital make-up of the electronic states", "method": {"name": "r²SCAN, with Löwdin's projections of the states", "program": "our DFT code", "known_error": "In our tests on 61 crystals, our DFT code and VASP agreed within 0.05 eV on a centre and 1 point on a share nine times in ten, but another choice of orbitals often changes a share by 10 to 60% of itself, and typically moves a centre by 0.1 eV, or by 0.3 for an early metal's d and 0.7 for a metal's p."}, "notes": ["Our DFT code projects the states on free atoms' orbitals, made orthogonal by Löwdin's method, and our own script averages over energy, so counts and shares are approximate.", "A shell's centre is the mean energy of the middle 80% of its filled states, over all its element's atoms, and its marks are the means around their 10% and 90% points. Its count includes its share of the bonds, so a formally empty shell has one too.", "Energies are from the Fermi level, and states are counted down to −12 eV, or −17 for In 5s and In 5p. A shell may have gaps between its marks, so its centre is a mean and needn't be a level. Weight in a distant band can pull a mark far out, and the centre too.", "Densities of states are of both spins, and are converged to about 5%, except beside narrow peaks and in dips. Those at the Fermi level are averaged over about 0.1 eV, so beside a steep edge they take in its tail.", "The rest of the states lies in shells that aren't named, such as most elements' outer s, or in no orbital, as between the atoms. Most metals' empty p shells aren't projected on, so their neighbours' counts and shares take in part of that weight.", "These states are calculated without spin–orbit coupling, which would split In 5p and Ir 5d."], "structure": {"cell": {"a": 8.27, "c": 3.898}, "sites": [["Ir", "8h", 0.3253, 0.3253, 0], ["Ir", "8i", 0.3355, 0, 0], ["In", "2a", 0, 0, 0]], "relaxed_in": "r²SCAN", "starting_structure": "a calculated one from the Alexandria database"}, "values": {"filled_shells": {"Ir 5d": {"electrons_per_atom": 7.9, "centre_eV": -3.74, "lower_mark_eV": -6.7, "upper_mark_eV": -0.8}, "In 5s": {"electrons_per_atom": 1.1, "centre_eV": -7.64, "lower_mark_eV": -10.0, "upper_mark_eV": -3.4}, "In 5p": {"electrons_per_atom": 2.4, "centre_eV": -4.85, "lower_mark_eV": -8.3, "upper_mark_eV": -1.7}}, "states_at_the_fermi_level_per_eV_per_atom": 1.11, "mean_states_per_eV_per_atom_in_ranges_from_the_fermi_level": {"−1.5 to 0 eV": 0.86, "−0.3 to 0 eV": 0.91, "0 to 0.3 eV": 1.37, "0 to 1.5 eV": 0.89}, "shares_at_the_fermi_level_percent": {"Ir 5d": 95, "In 5p": 1, "the rest": 4}, "states_at_the_fermi_level_per_eV_per_atom_of_its_element": {"Ir 5d": 1.18, "In 5s": 0.02, "In 5p": 0.066}}, "ground_state": {"method": "r²SCAN", "program": "our DFT code", "energy_above_hull_meV_per_atom": 121, "magnetic_order": "none"}, "notes_on_the_results": {"notes": ["Within 1.5 eV of the Fermi level the density of states, per eV and atom and averaged over about 0.1 eV, is highest (1.45) at +0.20 eV. It stays above half of that from −0.93 to +1.08 eV. Within 1.5 eV of the Fermi level it is lowest (0.42) at the upper end of that range."]}, "run_times": {"this_property": ["Our DFT code, r²SCAN single point with density of states (9 atoms, 10×10×10 k-mesh, 19×19×19 k-mesh for the density of states): 28 s on 16 vCPUs (AMD EPYC)."]}}